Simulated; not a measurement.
{"formula": "La2Pd6BAs", "space_group": "R-3m", "property": "relaxed structure and formation energy", "method": {"name": "r²SCAN", "program": "dft", "known_error": "On alloys and other crystals with few anions or none in our tests, it missed measured formation enthalpies by 0.05 eV per atom and volumes by 1.5% on average. Its competing phases and elements may have used any of our builds. Put on one zero, their energies agreed within 0.13 meV per atom in nine of ten, but about one magnetic run in fifty ended in another state."}, "notes": ["A learned potential took the relaxation's first steps, and DFT finished it. No distortion of lower symmetry was looked for, except any that an order of spins or orbitals brings, so the crystal may be unstable against one.", "The hull is built from a list of measured and predicted phases of these elements, in the same method. Most of those were relaxed by a learned potential and then loosely by DFT, which in a few left the potential's cell as it was.", "In our tests the cohesive energies of 22 transition metals missed by 0.4 eV per atom on average, and a compound carries its elements' errors in proportion.", "The states at the Fermi level are averaged over about 0.1 eV.", "Our list of phases has no other structure of this formula, so none was compared."], "values": {"formation_energy_eV_per_atom": -0.797, "energy_above_hull_meV_per_atom": 48, "cohesive_energy_eV_per_atom": 4.95, "band_gap_eV": 0.0, "states_at_fermi_level_per_eV_per_atom": 0.3, "unenhanced_sommerfeld_coefficient_mJ_per_K2_per_mol_of_atoms": 0.72, "density_g_per_cm3": 9.01, "volume_Å3_per_atom": 18.46, "magnetic_order": "none", "dimensions_of_bonding": 3, "is_polar": false, "nearest_neighbours_Å": {"Pd–B": 2.08, "Pd–As": 2.59, "La–Pd": 3.01}, "neighbours": {"La": "12 Pd (6 at 3.01, 3 at 3.54 and 3 at 3.69 Å), 3 As at 3.51 Å, 3 B at 3.93 Å and 3 La at 4.01 Å [1 more B at 4.32 Å]", "Pd": "1 B at 2.08 Å, 1 As at 2.59 Å, 6 Pd (2 at 2.84, 2 at 2.93 and 2 at 2.95 Å) and 4 La (2 at 3.01, 1 at 3.54 and 1 at 3.69 Å)", "B": "6 Pd at 2.08 Å [BPd₆ octahedron]", "As": "6 Pd at 2.59 Å and 6 La at 3.51 Å [distorted AsPd₆La₆ icosahedron]"}, "lowest_mixture_of_other_formulas": [{"formula": "LaPd4B", "space_group": "Pnma", "share_of_atoms": 0.5, "formation_energy_eV_per_atom": -0.677, "structure_is_by_analogy": true}, {"formula": "LaPdAs", "space_group": "P6_3/mmc", "share_of_atoms": 0.25, "formation_energy_eV_per_atom": -1.398, "structure_is_from": "the Materials Project"}, {"formula": "La2Pd8As", "space_group": "Amm2", "share_of_atoms": 0.183, "formation_energy_eV_per_atom": -0.758, "structure_is_by_analogy": true}, {"formula": "Pd3B", "space_group": "Pnma", "share_of_atoms": 0.067, "formation_energy_eV_per_atom": -0.266, "structure_is_from": "the Materials Project"}], "energy_above_that_mixture_meV_per_atom": 48}, "structure": {"cell": {"a": 5.765, "c": 19.247}, "sites": [["La", "6c", 0, 0, 0.2247], ["Pd", "18h", 0.1642, 0.8358, 0.6039], ["B", "3a", 0, 0, 0], ["As", "3b", 0, 0, 0.5]], "relaxed_in": "r²SCAN", "before_relaxation": {"source": "a calculated one from the Alexandria database", "space_group": "R-3m", "cell": {"a": 5.823, "c": 19.237}, "sites": [["La", "6c", 0, 0, 0.2246], ["Pd", "18h", 0.1642, 0.8358, 0.6035], ["B", "3a", 0, 0, 0], ["As", "3b", 0, 0, 0.5]]}}, "notes_on_the_results": {"notes": ["Through its 3 As, La shares edges with 3 La, and corners with 9 La (La–As–La 110 to 180°). That count leaves out Pd and B.", "The formation energy is relative to double hcp La, fcc Pd (ferromagnetic in r²SCAN, unlike the real metal; the moments lower that metal by about 10 meV per Pd atom), α-rhombohedral B and black As (not its usual form).", "No lower state came from starting with parallel spins."]}, "run_times": {"relaxation_and_ground_state": ["The learned potential PET-MAD, first guess at the structure, which DFT may not use (10 atoms): 13 s on 4 vCPUs (AMD EPYC).", "r²SCAN single point, 5 runs (10 atoms): from 10 s (196 k-points, light settings) to 24 s (675 k-points) on 4 vCPUs (AMD EPYC), summing to 80 s.", "r²SCAN relaxation (10 atoms, 245 k-points, 6 steps): 11 s on 16 vCPUs (AMD EPYC).", "r²SCAN single point with band energies (10 atoms, 245 k-points, bands at 154 k-points): 10 s on 16 vCPUs (AMD EPYC).", "Together these used 12 vCPU-minutes."]}}